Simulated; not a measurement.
{"fragment": "cyclo[CCCCHCHCH]", "formula": "C6H3", "face": "RuAl(100)", "about": "Part of a network of reactions for the thermal atomic layer deposition of RuAl on itself. The slab was cut from the crystal at rev-vdW-DF2's lattice (a = 2.993 Å), and is 8.8 Å thick, with its lowest 57% of atoms held and Al outermost. In rev-vdW-DF2 it had the lowest surface energy of 8 endings of 5 low-index faces that aren't polar, each in its smallest cell, at chemical potentials midway between those of the film's equilibria with its two neighbouring solids. In rev-vdW-DF2's tests of this slab with Cl, CO and an adatom, a finer k-mesh than the energies' moved an energy of adsorption by up to 0.02 eV (0.9%), a wider cell (where the site was the same) by 0.02 eV (0.9%), and more held layers by 0.02 eV (1.2%), where the percentages are of those energies' mean size.", "method": "Plane-wave PAW DFT. rev-vdW-DF2 made the structures and vibrations, from starts that learned potentials proposed, and r²SCAN+rVV10, optB88-vdW and RPBE are single points on those structures. optB88-vdW is close kin to rev-vdW-DF2, so their agreement shows little, and RPBE has no dispersion, so it binds large fragments too weakly. A star marks what is adsorbed. Each fragment is alone in its cell on a clean face, where a film that grows is crowded and rough. Energies are electronic, with no zero-point energy unless they say so. The slab is Al48Ru36, with its lowest 48 atoms held, in a cell of 1.07 nm² by 27.5 Å, with a dipole correction. Its k-mesh is 2×2 shifted for structures and 3×3 for energies, which are extrapolated from a Gaussian smearing of 0.2 eV. Each energy had a search for lower electronic states. rev-vdW-DF2's also tested for a magnet, and the other methods have spin only where it found one. Free molecules and solids were relaxed in rev-vdW-DF2 too, in cells and meshes of their own, and each method has one cutoff for them and the slab. Atoms count as bonded within 1.22 times the sum of their covalent radii plus 0.1 Å, and hollows of different stacking aren't told apart. Wavenumbers are with the slab held still, so by the reduced mass the stretch of a bond to one of its atoms is too low, by up to about half where that atom is much the lighter.", "search": "The learned potential PET-MAD relaxed 112 starts, which were made by docking it at random sites. It then tried 96 changes to the lowest. Another learned potential relaxed 144 more starts. DFT relaxed 2 of the proposed structures.", "known_errors": ["Against 9 binding energies of H, O and small molecules on Ru, Rh and Ir, derived from measurements, the mean absolute error was 0.33 eV (29% of the mean size) in rev-vdW-DF2, 0.49 (43%) in r²SCAN+rVV10, 0.33 (29%) in optB88-vdW and 0.29 (25%) in RPBE. In rev-vdW-DF2, all of them were too strong. RPBE's error is mostly that of NH₃ and two alkanes, which it binds too weakly or not at all. In rev-vdW-DF2, 7 differences between them of over 0.2 eV (0.61 on average) were 25% off, and 100% had the right sign. So rev-vdW-DF2 missed our pass mark (0.2 eV and 25%, with differences under 50% off and 85% right in sign). Trends between faces are barely tested. No measured case had a halogen, a precursor or a large ligand, or was on Mo or a compound.", "A random 75 early fragments were searched again, about three times as hard and from another seed. In rev-vdW-DF2 that found a state over 0.1 eV lower (3% of a mean formation energy) in 6 of them, by at most 0.8 eV. The larger ones among them had had about 50 to 65 starts on PET-MAD, where later ones have 112."], "first_starts_that_became_something_else_on_PET-MAD": {"cyclo[CCCCCHCH]* + H*": 3, "[C]1[C][CH]2[CH][CH][C]12*": 2, "cyclo[CCCCHCCH]* + H*": 1}, "formation_energy_eV": {"reaction": "6 CH4(g) → cyclo[CCCCHCHCH]* + 10.5 H2(g)", "rev-vdW-DF2": 7.47, "r²SCAN+rVV10": 8.57, "optB88-vdW": 7.32, "RPBE": 8.85, "range": "1.53 eV, 19% of their mean size (1.25 eV without RPBE)", "signs": "agree"}, "in_rev-vdW-DF2": {"bonded": "C to 4 Al and 1 Ru; C to 1 Al (×2)", "bonds_to_the_slab_Å": {"C1–Ru(s)": [2.31], "C1–Al(s)": [2.4, 2.42, 2.46, 2.46], "C2–Al(s)": [1.96], "C9–Al(s)": [1.96]}, "own_bonds_Å": {"C1–C2": 1.43, "C2–C3": 1.4, "C3–H4": 1.09, "C3–C5": 1.4, "C5–H6": 1.09, "C5–C7": 1.4, "C7–H8": 1.09, "C1–C9": 1.43, "C7–C9": 1.4}, "bader_charge_e": -2.08, "bader_charges_e": {"C1": -0.7, "C2": -0.66, "C3": -0.03, "H4": 0.01, "C5": -0.04, "H6": 0.01, "C7": -0.03, "H8": 0.01, "C9": -0.66}, "work_function_eV": {"clean": 3.36, "with_it": 3.67}, "d_band_centre_of_the_bonded_atoms_when_clean_eV": -1.24, "largest_move_of_a_slab_atom_Å": 0.23, "poses_and_their_eV_above_it_on_the_structures_mesh": [["C to 4 Al and 1 Ru; C to 1 Al (×2)", 0.0], ["C to 3 Al and 1 Ru; C to 1 Al; C to 2 Al and 1 Ru", 0.89]], "structure_Å": "C1 0.00 0.00 1.17; C2 0.25 -1.23 1.86; C3 0.27 -1.19 3.26; H4 0.46 -2.11 3.83; C5 0.03 0.01 3.95; H6 0.05 0.01 5.04; C7 -0.22 1.20 3.26; H8 -0.41 2.12 3.83; C9 -0.24 1.23 1.86; Ru(s) -0.01 0.00 -1.14; Al(s) 0.43 -2.22 0.18; Al(s) -0.46 2.21 0.18; Al(s) 2.07 0.41 0.03; Al(s) -2.09 -0.42 0.03"}, "run_times": ["a search for a fragment's poses with the learned potential PET-MAD (93 atoms): 842 s on 16 vCPUs (AMD EPYC).", "relaxations with a learned potential, and not DFT (93 atoms): 11 s on one shared H100.", "rev-vdW-DF2 relaxation of a slab, 3 runs (84 to 93 atoms): 28 to 143 s each on 16 vCPUs (AMD EPYC).", "rev-vdW-DF2 single point on a slab, with a search for lower electronic states, 3 runs (84 to 93 atoms): 16 to 405 s each on 16 vCPUs (AMD EPYC).", "r²SCAN+rVV10 single point on a slab, with a search for lower electronic states, 2 runs (84 to 93 atoms): 105 to 173 s each on 16 vCPUs (AMD EPYC).", "optB88-vdW single point on a slab, with a search for lower electronic states, 2 runs (84 to 93 atoms): 30 to 67 s each on 16 vCPUs (AMD EPYC).", "RPBE single point on a slab, with a search for lower electronic states, 2 runs (84 to 93 atoms): 25 to 39 s each on 16 vCPUs (AMD EPYC).", "rev-vdW-DF2 force constants of an adsorbate by finite differences in the DFT code, 2 runs (93 atoms): 483 to 590 s each on 16 vCPUs (AMD EPYC)."]}